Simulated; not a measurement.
{"series": "Ag at charge +2 in amorphous films", "what_changes": "the film", "about": "These values are gathered from the members' own records, and the series may have further members that aren't given here. A pair of members is compared in the methods that have both. The methods disagree on it if two put it in opposite orders, each by more than any stated margin, and it's otherwise too close to tell if one is within that margin. Signs are counted likewise. A percentage is null where the mean size is within the margin. Agreement between methods doesn't show that they're right.", "quantities": [{"quantity": "the barrier to moving 10 Å from the lowest site, in eV", "methods_and_checks": ["Plane-wave PAW DFT, at Γ, as means over one to four periodic amorphous cells. The cells were quenched by a learned potential, or built by bond switching with an assumed chemistry and annealed by one, and then relaxed by DFT. r²SCAN found the structures. The other methods are single points at its lowest sites and its one or two highest tops, and may themselves prefer others. DD-PBE0 is PBE0 with 1/ε∞ of exact exchange. The guest is one added atom, and a charge is the whole cell's. The barriers missed their check, as singly charged ions' barriers in SiO₂ and As₂Se₃ were about a quarter too low, and most other films and charges are unchecked. Cells scatter by about 20%, and barriers over 2.8 eV are usually too high, as lower chains are missed."], "members": [{"member": "amorphous InGaZnO₄", "note": "r²SCAN's cells give 2.05, 2.86 and 2.23. Some have doubts on their state or path.", "r²SCAN": 2.38, "r²SCAN+rVV10": 2.36, "PBEsol": 2.19, "HSE06": 2.68, "DD-PBE0": 2.7}, {"member": "amorphous In₂O₃", "note": "r²SCAN's cells give 2.02 and 3.24. Some have doubts on their state or path.", "r²SCAN": 2.63, "r²SCAN+rVV10": 2.63, "PBEsol": 2.5, "HSE06": 2.51, "DD-PBE0": 2.52}, {"member": "amorphous SnO₂", "note": "r²SCAN's cells give 2.50 and 3.30. Some have doubts on their state or path.", "r²SCAN": 2.9, "r²SCAN+rVV10": 2.9, "PBEsol": 2.7, "HSE06": 2.85, "DD-PBE0": 2.87}], "agreement": {"margin": 0.15, "all methods": {"on_each_member's_sign": {"agree": 3, "disagree": 0}, "on_each_pair's_order": {"agree": 2, "disagree": 1}}, "r²SCAN+rVV10 against r²SCAN": {"on_each_member's_sign": {"agree": 3, "disagree": 0}, "on_each_pair's_order": {"agree": 3, "disagree": 0}, "mean_difference": -0.00667, "mean_absolute_difference_as_percent_of_the_mean_size": 0.3, "mean_absolute_difference_in_changes_between_members_as_percent_of_their_mean_size": 3.8}, "PBEsol against r²SCAN": {"on_each_member's_sign": {"agree": 3, "disagree": 0}, "on_each_pair's_order": {"agree": 3, "disagree": 0}, "mean_difference": -0.173, "mean_absolute_difference_as_percent_of_the_mean_size": 6.6, "mean_absolute_difference_in_changes_between_members_as_percent_of_their_mean_size": 13.5}, "HSE06 against r²SCAN": {"on_each_member's_sign": {"agree": 3, "disagree": 0}, "on_each_pair's_order": {"agree": 2, "disagree": 1}, "mean_difference": 0.0433, "mean_absolute_difference_as_percent_of_the_mean_size": 5.9, "mean_absolute_difference_in_changes_between_members_as_percent_of_their_mean_size": 80.8}, "DD-PBE0 against r²SCAN": {"on_each_member's_sign": {"agree": 3, "disagree": 0}, "on_each_pair's_order": {"agree": 2, "disagree": 1}, "mean_difference": 0.06, "mean_absolute_difference_as_percent_of_the_mean_size": 5.8, "mean_absolute_difference_in_changes_between_members_as_percent_of_their_mean_size": 82.7}}}]}